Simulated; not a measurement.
{"series": "CH_S in monolayer WS₂", "what_changes": "the biaxial strain", "about": "These values are gathered from the members' own records, and the series may have further members that aren't given here. A pair of members is compared in the methods that have both. The methods disagree on it if two put it in opposite orders, each by more than any stated margin, and it's otherwise too close to tell if one is within that margin. Signs are counted likewise. A percentage is null where the mean size is within the margin. Agreement between methods doesn't show that they're right.", "quantities": [{"quantity": "the neutral defect's formation energy, with every element from its own phase, in eV", "methods_and_checks": ["Plane-wave DFT, of single defects or pairs in free-standing monolayers, in cells of 72 to 252 sites at Γ, with no spin–orbit coupling. Each charge's lowest shape and spin was searched for, and charged cells are corrected to a lone defect. HSE06, r²SCAN+rVV10 and rev-vdW-DF2 are relaxed on their own lattices. The screened hybrid, whose exact exchange follows the sheet's screening, is a single point on HSE06's structure. X_Y is X on a site of Y, v a vacancy, ad an adatom and i an interstitial. The levels missed their lab check, by about 15% of the gap against 12 that were measured on substrates, and ordered those no better than chance. HSE06's type of doping was right in 24 of 26 cases. No formation energy was checked against a measurement."], "members": [{"member": "-2%", "note": "The defect overlaps its images, so this value depends on the cell's size. In r²SCAN+rVV10 it moves by +0.15 eV from Γ to the zone's boundary. In r²SCAN+rVV10 and rev-vdW-DF2 a carrier spreads over the cell, unlike in HSE06.", "HSE06": 2.57, "r²SCAN+rVV10": 2.4, "rev-vdW-DF2": 2.33}, {"member": "0%", "note": "In r²SCAN+rVV10 and rev-vdW-DF2 a carrier spreads over the cell, unlike in HSE06.", "HSE06": 2.71, "r²SCAN+rVV10": 2.56, "rev-vdW-DF2": 2.48}, {"member": "+2%", "note": "A carrier spreads over the cell, so this value depends on the cell's size. In r²SCAN+rVV10 it moves by +0.04 eV from Γ to the zone's boundary.", "HSE06": 2.74, "r²SCAN+rVV10": 2.53, "rev-vdW-DF2": 2.51}, {"member": "+4%", "note": "A carrier spreads over the cell, so this value depends on the cell's size. In r²SCAN+rVV10 it moves by +0.07 eV from Γ to the zone's boundary.", "HSE06": 2.67, "r²SCAN+rVV10": 2.48, "rev-vdW-DF2": 2.45}], "agreement": {"margin": 0.1, "all methods": {"on_each_member's_sign": {"agree": 4, "disagree": 0}, "on_each_pair's_order": {"agree": 2, "disagree": 0, "too_close_to_tell": 4}}, "r²SCAN+rVV10 against HSE06": {"on_each_member's_sign": {"agree": 4, "disagree": 0}, "on_each_pair's_order": {"agree": 2, "disagree": 0, "too_close_to_tell": 4}, "mean_difference": -0.18, "mean_absolute_difference_as_percent_of_the_mean_size": 6.7, "mean_absolute_difference_in_changes_between_members_as_percent_of_their_mean_size": null}, "rev-vdW-DF2 against HSE06": {"on_each_member's_sign": {"agree": 4, "disagree": 0}, "on_each_pair's_order": {"agree": 2, "disagree": 0, "too_close_to_tell": 4}, "mean_difference": -0.23, "mean_absolute_difference_as_percent_of_the_mean_size": 8.6, "mean_absolute_difference_in_changes_between_members_as_percent_of_their_mean_size": null}}}, {"quantity": "the (0/-1) level, in eV above the middle of each method's own gap", "methods_and_checks": ["Plane-wave DFT, of single defects or pairs in free-standing monolayers, in cells of 72 to 252 sites at Γ, with no spin–orbit coupling. Each charge's lowest shape and spin was searched for, and charged cells are corrected to a lone defect. HSE06, r²SCAN+rVV10 and rev-vdW-DF2 are relaxed on their own lattices. The screened hybrid, whose exact exchange follows the sheet's screening, is a single point on HSE06's structure. X_Y is X on a site of Y, v a vacancy, ad an adatom and i an interstitial. The levels missed their lab check, by about 15% of the gap against 12 that were measured on substrates, and ordered those no better than chance. HSE06's type of doping was right in 24 of 26 cases. No formation energy was checked against a measurement."], "members": [{"member": "-2%", "note": "HSE06's gap is 2.55 eV. The defect overlaps its images, so this value depends on the cell's size. In r²SCAN+rVV10 it moves by -0.15 eV from Γ to the zone's boundary. In r²SCAN+rVV10, rev-vdW-DF2 and r²SCAN+rVV10 with spin–orbit coupling a carrier spreads over the cell, unlike in HSE06.", "HSE06": -0.69, "screened hybrid": -0.65, "r²SCAN+rVV10": -0.54, "rev-vdW-DF2": -0.44}, {"member": "0%", "note": "HSE06's gap is 2.36 eV. In r²SCAN+rVV10, rev-vdW-DF2 and r²SCAN+rVV10 with spin–orbit coupling a carrier spreads over the cell, unlike in HSE06.", "HSE06": -0.6, "screened hybrid": -0.56, "r²SCAN+rVV10": -0.48, "rev-vdW-DF2": -0.44}, {"member": "+2%", "note": "HSE06's gap is 1.87 eV. A carrier spreads over the cell, so this is a shallow, band-like level whose depth is mostly set by the cell's size, above all in the screened hybrid. In r²SCAN+rVV10 it moves by -0.05 eV from Γ to the zone's boundary.", "HSE06": -0.42, "screened hybrid": -0.38, "r²SCAN+rVV10": -0.27, "rev-vdW-DF2": -0.27}, {"member": "+4%", "note": "HSE06's gap is 1.38 eV. A carrier spreads over the cell, so this is a shallow, band-like level whose depth is mostly set by the cell's size, above all in the screened hybrid. In r²SCAN+rVV10 it moves by -0.07 eV from Γ to the zone's boundary.", "HSE06": -0.2, "screened hybrid": -0.16, "r²SCAN+rVV10": -0.07, "rev-vdW-DF2": -0.07}], "agreement": {"margin": 0.1, "all methods": {"on_each_member's_sign": {"agree": 3, "disagree": 0, "too_close_to_tell": 1}, "on_each_pair's_order": {"agree": 5, "disagree": 0, "too_close_to_tell": 1}}, "screened hybrid against HSE06": {"on_each_member's_sign": {"agree": 4, "disagree": 0}, "on_each_pair's_order": {"agree": 5, "disagree": 0, "too_close_to_tell": 1}, "mean_difference": 0.04, "mean_absolute_difference_as_percent_of_the_mean_size": 8.4, "mean_absolute_difference_in_changes_between_members_as_percent_of_their_mean_size": 0.0}, "r²SCAN+rVV10 against HSE06": {"on_each_member's_sign": {"agree": 3, "disagree": 0, "too_close_to_tell": 1}, "on_each_pair's_order": {"agree": 5, "disagree": 0, "too_close_to_tell": 1}, "mean_difference": 0.137, "mean_absolute_difference_as_percent_of_the_mean_size": 28.8, "mean_absolute_difference_in_changes_between_members_as_percent_of_their_mean_size": 6.7}, "rev-vdW-DF2 against HSE06": {"on_each_member's_sign": {"agree": 3, "disagree": 0, "too_close_to_tell": 1}, "on_each_pair's_order": {"agree": 5, "disagree": 0, "too_close_to_tell": 1}, "mean_difference": 0.172, "mean_absolute_difference_as_percent_of_the_mean_size": 36.1, "mean_absolute_difference_in_changes_between_members_as_percent_of_their_mean_size": 22.4}}}]}